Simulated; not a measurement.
{"formula": "Ba3GeO5", "space_group": "R3m", "property": "orbital make-up of the electronic states", "method": {"name": "r²SCAN, with Löwdin's projections of the states", "program": "our DFT code", "known_error": "In our tests on 61 crystals, our DFT code and VASP agreed within 0.05 eV on a centre and 1 point on a share nine times in ten, but another choice of orbitals often changes a share by 10 to 60% of itself, and typically moves a centre by 0.1 eV, or by 0.3 for an early metal's d and 0.7 for a metal's p."}, "notes": ["Our DFT code projects the states on free atoms' orbitals, made orthogonal by Löwdin's method, and our own script averages over energy, so counts and shares are approximate.", "A shell's centre is the mean energy of the middle 80% of its filled states, over all its element's atoms, and its marks are the means around their 10% and 90% points. Its count includes its share of the bonds, so a formally empty shell has one too.", "What a shell has below the lowest energy that is counted, as in the 2s bands of N, O and F, is left out, so its count can be short.", "Energies are from the valence-band top, and states are counted down to −12 eV, or −17 for Ba 5p and Ge 4s. A shell may have gaps between its marks, so its centre is a mean and needn't be a level. Weight in a distant band can pull a mark far out, and the centre too.", "The shares of the highest filled and the lowest empty state are means over any states that are degenerate with them. Those within 0.3 eV can differ, since a flatter band nearby can outweigh that state.", "The empty d shell of Ba is projected on for the shares, and not for the counts.", "The d shell of Ba is wide enough to take in part of the neighbours' states, so its weight in the filled states can be too high.", "These states are calculated without spin–orbit coupling, which would split Ba 5p.", "The remaining notes are on the crystal's structure and ground state.", "The gap in r²SCAN is typically 20 to 30% too narrow, by our tests."], "caution": "Some of these results are doubtful; see the notes after them.", "values": {"filled_shells": {"Ba 5p": {"electrons_per_atom": 5.9, "centre_eV": -11.14, "lower_mark_eV": -11.6, "upper_mark_eV": -10.4}, "Ge 4s": {"electrons_per_atom": 0.5, "centre_eV": -6.57, "lower_mark_eV": -7.7, "upper_mark_eV": -6.5}, "Ge 4p": {"electrons_per_atom": 1.0, "centre_eV": -3.83, "lower_mark_eV": -4.3, "upper_mark_eV": -3.4}, "O 2p": {"electrons_per_atom": 5.3, "centre_eV": -1.95, "lower_mark_eV": -4.6, "upper_mark_eV": -0.5}}, "shares_within_0.3_eV_of_the_valence_band_top_percent": {"O 2p": 87, "Ba 5d": 7, "the rest": 6}, "shares_within_0.3_eV_of_the_conduction_band_bottom_percent": {"Ba 5d": 9, "O 2p": 5, "Ge 4s": 2, "the rest": 83}, "shares_of_the_highest_filled_state_percent": {"O 2p": 91, "Ba 5d": 5, "the rest": 4}, "shares_of_the_lowest_empty_state_percent": {"Ba 5d": 8, "O 2p": 3, "Ge 4s": 2, "the rest": 87}}, "structure": {"cell": {"a": 7.975, "c": 28.396}, "sites": [["Ba", "9b", 0.1567, 0.8433, 0], ["Ba", "9b", 0.1659, 0.8341, 0.7772], ["Ba", "9b", 0.1767, 0.8233, 0.5548], ["Ge", "3a", 0, 0, 0.2215], ["Ge", "3a", 0, 0, 0.4404], ["Ge", "3a", 0, 0, 0.6611], ["O", "3a", 0, 0, 0.0562], ["O", "3a", 0, 0, 0.1595], ["O", "3a", 0, 0, 0.3779], ["O", "3a", 0, 0, 0.5987], ["O", "3a", 0, 0, 0.8291], ["O", "3a", 0, 0, 0.9431], ["O", "9b", 0.1204, 0.8796, 0.6822], ["O", "9b", 0.1209, 0.8791, 0.4611], ["O", "9b", 0.2121, 0.7879, 0.9079]], "relaxed_in": "r²SCAN", "starting_structure": "a calculated one from the Alexandria database"}, "ground_state": {"method": "r²SCAN", "program": "our DFT code", "energy_above_hull_meV_per_atom": 51, "magnetic_order": "none"}, "notes_on_the_results": {"notes": ["The highest energy at which Ba 5p holds most of the states is −10.67 eV, and the next band begins 3.90 eV above that.", "The rest of the states lies in shells that aren't named, such as most elements' outer s, or in no orbital, as between the atoms. At the conduction-band bottom it is so large that the named shells are a poor description. Most metals' empty p shells aren't projected on, so their neighbours' counts and shares take in part of that weight.", "The remaining notes are on the crystal's structure and ground state.", "The crystal lies 51 meV per atom above another structure of this formula, one from the Materials Project in space group P4/ncc."]}, "run_times": {"this_property": ["Our DFT code, r²SCAN single point with density of states, 2 runs (27 atoms, 4×4×4 k-mesh, 9×9×9 k-mesh for the density of states): 2.6 to 3.3 min each on 16 vCPUs (AMD EPYC).", "Of these, the runs added for the analysis of the shells (methods run: r²SCAN) used 53 vCPU-minutes.", "Of these, the runs added for the analysis of the band edges (methods run: r²SCAN) used 41 vCPU-minutes.", "A calculation may also rest on runs that weren't added for it."]}}